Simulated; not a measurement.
{"formula": "C28H22Br4O4", "space_group": "P-1", "property": "effective masses", "method": {"name": "r²SCAN+rVV10 without spin–orbit coupling or phonons, as the bare bands' conductivity masses, averaged over each edge's carriers at 300 K", "program": "The DFT code and BoltzTraP2 26.3.1", "known_error": "We have no test on crystals of molecules, whose masses depend strongly on the functional, and whose real carriers often hop as small polarons."}, "notes": ["A carrier's mass is the harmonic mean over directions.", "The distance to the next band is the least at one k-point, among the states within 0.1 eV of the edge.", "Values are capped at 50 mₑ. A heavier mass is only rough, and the interpolation's noise can make it far too light.", "Coordinates of k are in the reciprocal axes of the conventional cell."], "caution": "Some of these results are doubtful; see the notes after them.", "values": {"electron_mass_mₑ": 1.6, "electron_masses_by_direction_mₑ": {"at 3° from a": 0.6, "at 12° from c": 6.2, "normal to the ac plane": "over 50"}, "electron_density_of_states_mass_mₑ": 4.1, "effective_density_of_conduction_states_at_300_K_per_cm3": 2.1e+20, "conduction_bottom_at": "zone-boundary point k = (0.5, 0, 0)", "distance_to_the_next_conduction_band_eV": 2.14, "hole_mass_mₑ": 1.5, "hole_masses_by_direction_mₑ": {"at 14° from a": 0.54, "at 20° from the normal to the ab plane": 6.5, "normal to the ac plane": "over 50"}, "hole_density_of_states_mass_mₑ": 4.6, "effective_density_of_valence_states_at_300_K_per_cm3": 2.5e+20, "valence_top_at": "zone-boundary point k = (0.5, 0.5, 0.5)", "distance_to_the_next_valence_band_eV": 0.27}, "structure": {"cell": {"a": 7.679, "b": 8.138, "c": 10.13, "alpha": 75.14, "beta": 75.26, "gamma": 84.37}, "sites": [["C", "2i", 0.0302, 0.0128, 0.0568], ["C", "2i", 0.0596, 0.1798, 0.0674], ["C", "2i", 0.063, 0.8733, 0.1682], ["C", "2i", 0.114, 0.2077, 0.1772], ["C", "2i", 0.1197, 0.893, 0.2798], ["C", "2i", 0.1354, 0.3813, 0.1926], ["C", "2i", 0.1478, 0.7464, 0.3964], ["C", "2i", 0.149, 0.064, 0.2886], ["C", "2i", 0.3444, 0.9363, 0.711], ["C", "2i", 0.3791, 0.0987, 0.7206], ["C", "2i", 0.3826, 0.8004, 0.819], ["C", "2i", 0.4421, 0.8221, 0.9303], ["C", "2i", 0.441, 0.1225, 0.8307], ["C", "2i", 0.4706, 0.9861, 0.9405], ["H", "2i", 0.036, 0.2895, 0.9864], ["H", "2i", 0.0404, 0.7451, 0.1656], ["H", "2i", 0.0281, 0.4102, 0.279], ["H", "2i", 0.0492, 0.7554, 0.4937], ["H", "2i", 0.1323, 0.6259, 0.3728], ["H", "2i", 0.1287, 0.4767, 0.0962], ["H", "2i", 0.2629, 0.3897, 0.2192], ["H", "2i", 0.2804, 0.7468, 0.4175], ["H", "2i", 0.2579, 0.9945, 0.5335], ["H", "2i", 0.4667, 0.7098, 0.0086], ["H", "2i", 0.4668, 0.2509, 0.83], ["O", "2i", 0.202, 0.0916, 0.3874], ["O", "2i", 0.2794, 0.9003, 0.6136], ["Br", "2i", 0.3397, 0.2908, 0.5785], ["Br", "2i", 0.3499, 0.5783, 0.8048]], "relaxed_in": "r²SCAN+rVV10", "starting_structure": "a measured one from the Crystallography Open Database"}, "ground_state": {"method": "r²SCAN+rVV10", "program": "dft", "energy_above_hull_meV_per_atom": 214, "magnetic_order": "none"}, "notes_on_the_results": {"notes": ["Electrons, whose edge lies at the zone-boundary point k = (0.5, 0, 0): 0.60 mₑ at 3° from a, 6.23 at 12° from c and 480 normal to the ac plane, with a harmonic mean of 1.63. Their density-of-states mass, with all bands and valleys, is 4.07 mₑ. At the edge's own wavevector, the next band lies 2.26 eV higher. Among the states within 0.1 eV of the edge, that vertical distance falls to about 2.14 eV.", "Holes, whose edge lies at the zone-boundary point k = (0.5, 0.5, 0.5): 0.54 mₑ at 14° from a, 6.48 at 20° from the normal to the ab plane and 470 normal to the ac plane, with a harmonic mean of 1.49. Their density-of-states mass, with all bands and valleys, is 4.63 mₑ. At the edge's own wavevector, the next band lies 0.65 eV lower. Among the states within 0.1 eV of the edge, that vertical distance falls to about 0.27 eV.", "HSE06 puts the valence top at zone-boundary point k = (0.5, 0, 0.5), so the holes' masses may differ from these.", "The remaining notes are on the crystal's structure and ground state.", "In our tests on crystals of molecules, so narrow a gap in r²SCAN+rVV10 was typically 25 to 40% narrower than HSE06's, which may itself be too narrow."]}, "run_times": {"this_property": ["r²SCAN+rVV10 single point with band energies, 5 runs (58 atoms, 45 k-points): from 13 s (bands at 51 k-points) to 36 s (bands at 292 k-points) on 16 vCPUs (AMD EPYC), summing to 2.5 min.", "BoltzTraP2, band interpolation and Boltzmann transport (58 atoms, 3 bands, 582 irreducible k-points): 5 s on 4 vCPUs (AMD EPYC).", "Together these used 40 vCPU-minutes."]}}